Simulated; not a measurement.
{"formula": "Ca5(PO4)3F", "space_group": "P6_3/m", "property": "relaxed structure and ground state", "method": {"name": "MS2", "program": "VASP 6.6.1", "in_general": "The crystal is relaxed with density functional theory in VASP, a plane-wave PAW code, using MS2, a meta-GGA functional, with spin. DFT starts from a learned potential's guess (PET-MAD or PET-OMat) where that lies near the starting structure, and from the starting structure too where the guess goes far. A few collinear magnetic orders are tried wherever a moment survives, and the relaxation keeps the starting symmetry unless such an order lowers it. All this is at 0 K, for perfectly ordered crystals, without zero-point energy, spin–orbit coupling, a Hubbard U or long-range dispersion forces. VASP gives the energies, forces and stresses, and our own optimiser moves the atoms and the cell, with the stress corrected for the finite cutoff. In our tests, runs on one structure settled in states up to 0.17 eV per atom apart, and volumes were up to 8% too small."}, "values": {"volume_Å3_per_atom": 12.43, "density_g_per_cm3": 3.21, "formation_energy_eV_per_atom": -3.091, "band_gap_eV": 6.08, "least_direct_gap_eV": 6.13, "magnetic_order": "none"}, "structure": {"cell": {"a": 9.365, "c": 6.875}, "sites": [["Ca", "4f", "1/3", "2/3", 0.0005], ["Ca", "6h", 0.005, 0.2478, 0.25], ["P", "6h", 0.3985, 0.3685, 0.25], ["O", "6h", 0.1576, 0.6731, 0.25], ["O", "6h", 0.5333, 0.1223, 0.25], ["O", "12i", 0.0857, 0.3416, 0.5699], ["F", "2a", 0, 0, 0.25]], "relaxed_in": "MS2", "starting_structure": "a measured one from the Crystallography Open Database", "before_relaxation": {"space_group": "P6_3/m", "cell": {"a": 9.372, "c": 6.883}, "sites": [["Ca", "4f", "1/3", "2/3", 0.0011], ["Ca", "6h", 0.0071, 0.249, 0.25], ["P", "6h", 0.3984, 0.369, 0.25], ["O", "6h", 0.1575, 0.6731, 0.25], ["O", "6h", 0.5335, 0.1211, 0.25], ["O", "12i", 0.084, 0.3411, 0.5708], ["F", "2a", 0, 0, 0.25]]}}, "measured": ["Measured at an unlisted temperature: a = 9.372 Å and c = 6.883 Å (source paper unknown; COD 2104755). The relaxed volume is 0.3% smaller. In the measured cell, the relaxed fractional coordinates put every atom within 0.02 Å of its measured place."], "notes_on_the_results": {"notes": ["Relaxed Ca₅(PO₄)₃F: space group P6_3/m, 42 atoms in the primitive cell, 12.43 Å³ per atom, 3.21 g/cm³", "Neighbours: Ca1 has 9 O (3 at 2.40, 3 at 2.44 and 3 at 2.80 Å). Ca2 has 1 F at 2.30 Å and 6 O at 2.35 to 2.71 Å [distorted CaFO₆ pentagonal bipyramid]. P has 4 O (3 at 1.54 and 1 at 1.55 Å). O1 and O3 have 1 P at 1.54 Å and 3 Ca (2 at 2.35 to 2.47 and 1 at 2.71 to 2.80 Å). O2 has 1 P at 1.55 Å and 3 Ca (1 at 2.36 and 2 at 2.44 Å). F has 3 Ca at 2.30 Å. The shortest Ca–Ca distance is 3.43 Å.", "Formation energy: −3.091 eV per atom, from fcc Ca (space group Fm-3m), black P (space group Cmce; measured enthalpies usually start from red P or else from white P, which lies higher), O₂ molecules and F₂ molecules.", "Magnetism: no moments survive from a start with parallel spins.", "Band gap (MS2): 6.08 eV, indirect, from a point near k = (0.16, 0.16, 0) to Γ. At their nearest, the two edges' k-points lie 0.21 Å⁻¹ apart. The least direct gap is 6.13 eV, at Γ. Here k is in the reciprocal axes of the conventional cell."]}, "run_times": {"this_calculation": ["The learned potential PET-MAD, first guess at the structure, which DFT may not use (42 atoms): 18 s on 4 vCPUs (Intel Xeon).", "VASP, MS2 single point (42 atoms, 12 k-points, spin-polarised, light settings): 14 min on 4 vCPUs (AMD EPYC).", "VASP, MS2 single point (42 atoms, 80 k-points): 6.8 min on 16 vCPUs (AMD EPYC).", "The learned potential PET-OMat, finite-difference Hessian to precondition DFT's relaxation (42 atoms): 10 s on 4 vCPUs (Intel Xeon).", "VASP, MS2 relaxation (42 atoms, 12 k-points, 3 steps): 8.2 min on 16 vCPUs (AMD EPYC).", "VASP, MS2 single point with band energies (42 atoms, 36 k-points, bands at 66 k-points): 32 min on 16 vCPUs (AMD EPYC).", "Together these used 13 vCPU-hours."]}}